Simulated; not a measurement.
{"material": "amorphous Ge₆₈Ti₂₂Si₁₀ oxide", "family": "optical oxide films and glasses", "design": {"base": "Ge", "second": "Ti", "second_percent": 22, "third": "Si", "third_percent": 10, "fourth": null, "fourth_percent": 0}, "nominal_atomic_percent": {"Ge": 22.67, "O": 66.67, "Si": 3.33, "Ti": 7.33}, "method": "One cell of this glass, which learned potentials quenched from the melt and DFT then relaxed. One cell's values scatter about the glass's. Springs kept the hot anions from pairing. So fast a quench leaves more disorder than a real glass has, and the composition may really crystallise or unmix. VASP then calculated the cells in r²SCAN+rVV10 at one k-point, without spin. A cell counts as relaxed if no force is over 0.15 eV/Å. A learned potential proposes how the ions follow a strain or a field, and directions in which it slides are pinned. That can leave one cell's modulus a fifth too high. The moduli are Voigt's averages, an upper bound. Neighbours are counted within 1.32 times the cation's usual distance to its three nearest anions, and their means are over the cations. The mean bond length averages each kind of bond's median. The formation energy is from the elements' crystals and molecules, whose runs had their own cutoff and k-meshes, with no correction. The electrons' responses are plain r²SCAN's. The spectrum is of independent electrons on a finer mesh, with the empty bands raised by HSE06's shift. Tauc's line is fitted where α is 30,000 to 200,000 per cm, and no gap is given where it ends well below the cells' lowest transitions. The index is at 633 nm, from ε∞ in a finite field, with that spectrum's dispersion.", "check_against_measurements": {"summary": "Against measurements on dense films and bulk glasses of oxides and oxynitrides, this method's mean error, and its root-mean-square error in a change, were: density 1% low and 5% (45 cases); Young's modulus 18% low and 21% (29 cases); index 1% high and 3% (34 cases); dielectric constant κ 3% low and 37% (76 cases); Tauc gap 13% low and 23% (31 cases, and 1 with no value). Over amorphous materials of all sorts, they were 1% high and 2% for 50 bond lengths, and 1% high and 13% for 53 coordination numbers. No formation energy or thermal conductivity was compared.", "properties": {"density": {"bar": "met", "least_change_taken_as_resolved": "12%"}, "Young's modulus": {"bar": "missed, with an error in a change of 21% (23% among films), against a bar of 11% and 64% for predicting no change", "least_change_taken_as_resolved": "26%"}, "refractive index": {"bar": "missed, with an error in a change of 4.1% among films, against a bar of 3.5% and 19% for predicting no change", "least_change_taken_as_resolved": "7%"}, "dielectric constant κ": {"bar": "missed, with an error in a change of 37% (45% among films), against a bar of 15% and 90% for predicting no change", "least_change_taken_as_resolved": "57%"}, "Tauc gap": {"bar": "missed, with an error in a change of 23%, against a bar of 9% and 39% for predicting no change", "least_change_taken_as_resolved": "26%"}, "mean bond length": {"bar": "missed, with an error in a change of 2.7% among films, against a bar of 2% and 22% for predicting no change", "least_change_taken_as_resolved": "4%"}, "mean coordination number": {"bar": "missed, with an error in a change of 13% (15% among films), against a bar of 10% and 69% for predicting no change", "least_change_taken_as_resolved": "17%"}}}, "atoms_in_the_cell": {"Ge": 22, "O": 66, "Si": 4, "Ti": 7}, "density_g_per_cm3": 3.222, "youngs_modulus_gpa": 41.404, "mean_coordination": 4.121, "mean_bond_length_angstrom": 1.748, "formation_energy_ev_per_atom": -2.181, "static_dielectric_constant": 6.287, "refractive_index": 1.666, "tauc_gap_ev": 5.455, "bulk_modulus_gpa": 21.794, "shear_modulus_gpa": 17.494, "electronic_dielectric_constant": 2.71, "hse06_gap_between_levels_at_gamma_ev": 5.364, "failures": [], "structure_from_the_learned_potential": {"cubic_cell_side_angstrom": 11.697, "positions_angstrom": {"Ge": [[0.964, 8.567, 3.216], [0.412, 4.027, 4.041], [10.449, 0.262, 1.145], [11.089, 8.887, 0.481], [3.347, 6.311, 7.172], [6.341, 7.207, 5.877], [4.122, 9.275, 8.554], [5.411, 4.952, 4.496], [6.105, 1.228, 11.222], [2.991, 10.76, 1.899], [1.577, 1.505, 1.966], [8.064, 1.399, 5.623], [10.348, 4.571, 8.992], [0.157, 5.901, 6.401], [5.388, 9.505, 3.983], [4.403, 4.238, 9.257], [6.581, 3.714, 1.601], [9.255, 2.609, 2.897], [6.133, 11.462, 2.104], [9.792, 11.291, 7.212], [4.216, 7.781, 1.48], [0.102, 8.954, 6.069]], "O": [[11.143, 4.725, 7.455], [9.418, 0.296, 5.644], [8.855, 8.428, 9.369], [3.057, 0.711, 2.435], [4.919, 6.244, 6.346], [8.301, 3.524, 1.76], [3.751, 5.347, 4.176], [0.151, 8.046, 1.788], [9.913, 7.753, 11.664], [5.844, 9.126, 8.822], [8.094, 2.114, 7.195], [2.864, 8.778, 0.861], [3.429, 6.227, 1.685], [9.294, 0.972, 2.244], [3.786, 10.588, 7.454], [10.538, 1.014, 11.288], [0.693, 9.186, 11.0], [6.873, 0.01, 0.549], [6.687, 6.179, 4.495], [3.671, 2.135, 4.821], [7.532, 7.438, 7.108], [8.342, 2.598, 4.38], [4.985, 5.544, 10.241], [6.406, 0.898, 5.387], [7.841, 6.457, 10.639], [0.289, 0.349, 1.949], [3.208, 9.572, 10.003], [8.685, 4.047, 9.078], [1.851, 0.592, 5.689], [3.402, 3.078, 10.053], [8.298, 10.441, 7.587], [5.925, 2.833, 0.254], [3.27, 4.861, 8.104], [10.8, 3.365, 3.041], [11.388, 8.895, 4.369], [10.36, 0.721, 8.409], [10.128, 10.262, 0.951], [5.746, 3.614, 5.549], [6.787, 10.32, 3.273], [4.772, 8.099, 3.117], [10.352, 6.16, 9.696], [1.922, 10.031, 3.079], [1.516, 4.803, 2.895], [1.824, 9.315, 6.005], [1.403, 1.005, 9.733], [5.675, 3.754, 3.116], [11.133, 10.217, 7.031], [4.146, 10.601, 4.572], [5.801, 3.503, 8.539], [2.301, 11.088, 0.258], [2.044, 7.296, 3.68], [5.873, 1.335, 2.754], [3.377, 7.775, 8.087], [11.261, 7.492, 6.845], [7.21, 1.439, 9.9], [1.904, 2.34, 0.507], [4.7, 10.405, 1.803], [11.323, 5.415, 4.817], [1.221, 3.318, 5.544], [5.956, 8.854, 5.508], [6.369, 5.375, 1.134], [4.472, 0.728, 10.867], [1.342, 2.273, 3.506], [5.437, 7.843, 0.261], [11.262, 3.291, 9.743], [1.891, 6.188, 6.253]], "Si": [[2.077, 2.035, 4.987], [9.255, 7.169, 10.322], [2.241, 9.602, 11.252], [2.67, 5.906, 3.104]], "Ti": [[7.442, 2.794, 8.695], [2.884, 10.758, 5.882], [2.807, 1.574, 10.774], [11.339, 1.487, 9.74], [5.435, 2.132, 4.444], [6.192, 6.3, 11.333], [7.577, 8.918, 8.218]]}}, "structure_relaxed_by_dft": {"cubic_cell_side_angstrom": 11.691, "positions_angstrom": {"Ge": [[0.969, 8.575, 3.226], [0.408, 4.02, 4.03], [10.44, 0.255, 1.153], [11.084, 8.877, 0.478], [3.35, 6.308, 7.158], [6.359, 7.201, 5.871], [4.131, 9.276, 8.548], [5.399, 4.95, 4.504], [6.097, 1.222, 11.199], [2.998, 10.76, 1.904], [1.578, 1.51, 1.97], [8.051, 1.384, 5.608], [10.339, 4.555, 8.99], [0.157, 5.883, 6.396], [5.398, 9.517, 3.989], [4.39, 4.23, 9.261], [6.545, 3.687, 1.598], [9.233, 2.605, 2.887], [6.161, 11.472, 2.1], [9.799, 11.294, 7.208], [4.217, 7.786, 1.491], [0.115, 8.946, 6.084]], "O": [[11.122, 4.703, 7.444], [9.429, 0.301, 5.628], [8.874, 8.424, 9.343], [3.069, 0.727, 2.435], [4.931, 6.226, 6.337], [8.273, 3.508, 1.744], [3.737, 5.345, 4.183], [0.164, 8.049, 1.788], [9.902, 7.746, 11.657], [5.852, 9.103, 8.816], [8.077, 2.1, 7.179], [2.871, 8.809, 0.878], [3.424, 6.233, 1.687], [9.269, 0.959, 2.245], [3.8, 10.602, 7.456], [10.54, 1.013, 11.29], [0.694, 9.198, 10.994], [6.889, 0.012, 0.531], [6.691, 6.167, 4.486], [3.661, 2.136, 4.822], [7.545, 7.432, 7.111], [8.317, 2.599, 4.373], [4.972, 5.535, 10.252], [6.391, 0.88, 5.371], [7.828, 6.457, 10.62], [0.282, 0.355, 1.967], [3.212, 9.569, 9.999], [8.675, 4.03, 9.077], [1.843, 0.592, 5.706], [3.388, 3.061, 10.05], [8.294, 10.453, 7.573], [5.895, 2.832, 0.225], [3.261, 4.863, 8.105], [10.782, 3.358, 3.028], [11.385, 8.896, 4.383], [10.357, 0.735, 8.41], [10.117, 10.25, 0.951], [5.76, 3.594, 5.542], [6.807, 10.336, 3.285], [4.78, 8.106, 3.125], [10.343, 6.148, 9.692], [1.926, 10.043, 3.095], [1.511, 4.801, 2.886], [1.841, 9.306, 6.011], [1.408, 0.979, 9.729], [5.639, 3.758, 3.114], [11.143, 10.216, 7.048], [4.148, 10.608, 4.576], [5.784, 3.497, 8.533], [2.303, 11.106, 0.256], [2.049, 7.301, 3.687], [5.923, 1.373, 2.726], [3.386, 7.775, 8.076], [11.263, 7.48, 6.856], [7.202, 1.427, 9.873], [1.894, 2.344, 0.503], [4.718, 10.42, 1.814], [11.313, 5.414, 4.804], [1.211, 3.327, 5.555], [5.957, 8.853, 5.517], [6.358, 5.363, 1.132], [4.463, 0.705, 10.863], [1.337, 2.278, 3.516], [5.432, 7.848, 0.263], [11.268, 3.288, 9.751], [1.891, 6.185, 6.24]], "Si": [[2.066, 2.039, 5.006], [9.246, 7.164, 10.31], [2.242, 9.616, 11.245], [2.662, 5.908, 3.106]], "Ti": [[7.427, 2.787, 8.677], [2.888, 10.759, 5.887], [2.798, 1.556, 10.778], [11.347, 1.483, 9.744], [5.424, 2.126, 4.433], [6.183, 6.302, 11.336], [7.585, 8.922, 8.204]]}}, "run_times": ["melt and quench on the learned potential PET-MAD-S 1.6 (with VASP's single points, to correct its pressure), 6 runs (99 to 102 atoms): 7,635 to 11,663 s each on 4 vCPUs (AMD EPYC).", "r²SCAN+rVV10 relaxation in VASP, 6 runs (99 to 102 atoms): 599 to 1,730 s each on 16 vCPUs (AMD EPYC).", "r²SCAN response to a field in VASP, 4 runs (99 to 102 atoms): 1,769 to 3,824 s each on 16 vCPUs (AMD EPYC, Intel Xeon).", "r²SCAN response to a field in VASP (again, by damped steps, as the Born charges had missed their sum rule), 3 runs (99 atoms): 1,818 to 4,972 s each on 16 vCPUs (AMD EPYC, Intel Xeon).", "r²SCAN+rVV10 force constants in VASP, 4 runs (99 to 102 atoms): 1,645 to 2,140 s each on 16 vCPUs (AMD EPYC).", "r²SCAN+rVV10 elastic constants in VASP, 5 runs (99 to 102 atoms): 2,586 to 4,510 s each on 16 vCPUs (AMD EPYC).", "HSE06 levels in VASP, 4 runs (99 to 102 atoms): 329 to 501 s each on 16 vCPUs (AMD EPYC).", "r²SCAN optical spectrum in VASP, 4 runs (99 to 102 atoms): 701 to 1,013 s each on 16 vCPUs (AMD EPYC, Intel Xeon).", "r²SCAN+rVV10 elastic constants in VASP, with no result: 2,559 s on 16 vCPUs (AMD EPYC)."]}